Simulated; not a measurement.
{"material": "Hf0.5Zr0.5O2 with La on 6.25% of the cation sites and W on 3.12% of the cation sites, stress-free", "series": ["Hf0.5Zr0.5O2 with 2 X on cation sites and 1 W on cation sites, in a cell of 32 formula units, stress-free: the element X changes", "Fluorite oxides with 2 La on cation sites and 1 W on cation sites, in a cell of 32 formula units, stress-free: the host changes", "Hf0.5Zr0.5O2 with 2n La on cation sites and n W on cation sites, in a cell of 32 formula units, stress-free: the number n changes"], "method": "Plane-wave PAW DFT in our DFT code, with static nuclei, in a neutral periodic cell of 32 formula units, Zr15Hf14La2WO64. Structures were searched with the learned potential PET-MAD, which also proposed the steps, and relaxed on r²SCAN+rVV10's forces at the k-point (¼, ¼, ¼). Values in r²SCAN, PBEsol and LDA are each relaxed again in that functional, on its own lattice, and HSE06's are single points on the r²SCAN+rVV10 structures. Energies, gaps and charges are taken on four k-points that include Γ, after a search for lower electronic states, which also tries spin in the main method, and in the others if the gap is narrow. A gap is between the last filled and the first empty level there, a defect's included. The smooth cutoff is centred at 570 eV, or 510 eV in HSE06. The cell's edges are free and its angles held. The polar phase's long axis is a, its polar and spacer layers alternate along b, and its polar axis is c. Space groups are those of the pure oxides. The starting state was tested for a plateau by relaxing its atoms further, towards 0.001 eV/Å, and then its cell if they moved, and any fall of over 0.5 meV per formula unit was kept. The reversed states and any minimum on a route weren't tested so. The cations are in one fixed quasi-random arrangement. Coordinations are Hoppe's effective ones, with their weighted bond lengths. The dopants' and vacancies' sites aren't searched again in the reversed state, so it can differ in energy. Uniform reversal is a climbing elastic band on which the rows of anions along c are held in step, as is the ions' net shift along a and b. The atoms are otherwise free. A barrier is its top over the starting state. That top wasn't tested for a second unstable direction, so a lower way may lie beside it. The polarisation is half the charge that a reversal moves along c, by Berry phases. Those phases, and the images' and the reversed state's energies, are at (¼, ¼, ¼). The steepest slope is the field along c at which the band's own path would run downhill throughout. Nothing is relaxed in a field, so it only estimates the intrinsic coercive field. Real films switch by nuclei and moving walls, at lower fields. The free path holds no atoms, and its barrier depends on the cell's size. It was searched with PET-MAD, on which its way between the saddles rests. The other methods have only the saddle that is highest in the main one.", "known_errors": ["The checks against measurements give mean differences, for r²SCAN+rVV10 unless another method is named. Our marks were set beforehand. A value's is in brackets, and changes between compositions or stresses have to be within 50% of their size, with 80% going the right way.", "The polarisation by the tetragonal route, against spontaneous ones inferred from Y-doped HfO2 films: 12% off on 3 values (mark 20%). This met our marks.", "That polarisation, against √3 times the remanent one of (111) HfO2 films with Ce, Y or Zr: 2.1 times as large on 5 values (mark 20%); the changes are 46% off; 2 of 2 go the right way. This missed our marks. A remanent value counts only the part of a film that is polar and switches.", "The steepest slope of a uniform reversal's energy against its polarisation, on the route where it's least, against the coercive fields along c of (111) HfO2 films with Ce, Y or Zr: 7.7 times as large on 5 values (mark 50%). This missed our marks. Films switch by nuclei and moving walls.", "Barriers have no measured values. Other dopants weren't checked, nor the effects of vacancies or strain.", "VASP's r²SCAN+rVV10 differs by 4% on 22 barriers (of 74 meV per formula unit on average).", "In undoped crystals, on 24 barriers (of 106 meV per formula unit on average), the differences from the RPA are 5% for r²SCAN+rVV10, 7% for r²SCAN, 5% for PBEsol, 9% for LDA and 12% for HSE06.", "The free path is searched twice, the second time harder, and the lower sound one is kept. ", "Our DFT code warns that the Berry phases' mesh is coarse, but 2×2×4 k-points changed 15 polarisations by 0.3% at most.", "Another quasi-random arrangement of the dopants changed 48 uniform barriers by 11% on average, and 37 meV per formula unit at most."], "starting_state": {"r²SCAN+rVV10": {"a_b_c_A": [5.282, 5.083, 5.102], "volume_per_cation_site_A3": 34.24, "by_element": {"La": {"coordination": 6.8, "bond_A": 2.372, "bader_charge_e": 2.15}, "Hf": {"coordination": 6.6, "bond_A": 2.132, "bader_charge_e": 2.73}, "Zr": {"coordination": 6.7, "bond_A": 2.147, "bader_charge_e": 2.69}, "W": {"coordination": 6.0, "bond_A": 1.958, "bader_charge_e": 3.13}, "O": {"coordination": 3.3, "bond_A": 2.134, "bader_charge_e": -1.34}}, "mean_anion_shifts_from_fluorite_A": {"tetragonal_along_a": 0.354, "polar_along_c": 0.278, "antipolar_along_c": 0.272}}, "gap_eV": {"r²SCAN+rVV10": 2.97, "HSE06": 4.02}}, "uniform_reversal": {"by the tetragonal structure": {"motion": "The threefold oxygens go back through their fluorite sites, and the same layers end polar.", "barrier_meV_per_formula_unit": {"r²SCAN+rVV10": 36.1, "r²SCAN": 33.2, "PBEsol": 35.3, "LDA": 50.9, "HSE06": 31.9}, "polarisation_uC_per_cm2": {"r²SCAN": 48.1, "PBEsol": 51.3, "LDA": 53.7}, "steepest_slope_as_a_field_there_and_back_MV_per_cm": {"r²SCAN+rVV10": [9.9, 11.6], "r²SCAN": [9.8, 11.2], "PBEsol": [9.4, 11.2], "LDA": [16.0, 13.8]}, "reversed_state's_energy_meV_per_formula_unit": {"r²SCAN+rVV10": -9.9, "r²SCAN": -9.7, "PBEsol": -8.9, "LDA": -9.6}, "r²SCAN+rVV10": {"tetragonal_minimum": "yes", "anions'_mean_travel_against_the_cations_A": 0.556, "effective_charge_of_an_anion_over_that_travel_e": -1.96, "images": {"charge_switched_uC_per_cm2": [0.0, 7.8, 14.7, 21.3, 27.7, 39.7, 61.5, 71.2, 79.1, 86.7, 94.1, 102.0], "energy_meV_per_formula_unit": [0.0, 7.1, 20.9, 32.4, 36.0, 26.2, 15.9, 27.1, 36.0, 30.9, 15.8, -1.7, -9.9], "largest_force_left_eV_per_A": 0.06}}, "top": {"r²SCAN+rVV10": {"a_b_c_A": [5.265, 5.11, 5.115], "volume_per_cation_site_A3": 34.4, "by_element": {"La": {"coordination": 7.5, "bond_A": 2.402, "bader_charge_e": 2.15}, "Hf": {"coordination": 6.2, "bond_A": 2.119, "bader_charge_e": 2.73}, "Zr": {"coordination": 6.4, "bond_A": 2.144, "bader_charge_e": 2.69}, "W": {"coordination": 4.9, "bond_A": 1.869, "bader_charge_e": 3.1}, "O": {"coordination": 3.1, "bond_A": 2.124, "bader_charge_e": -1.34}}, "mean_anion_shifts_from_fluorite_A": {"tetragonal_along_a": 0.298, "polar_along_c": -0.101, "antipolar_along_c": -0.093}}, "gap_eV": {"r²SCAN+rVV10": 3.36, "HSE06": 4.42}}}, "with the layers changing roles": {"motion": "The spacer layers turn polar as the polar ones turn into spacers. Halfway is the Pbcn structure, or the tetragonal one where the antipolar shift vanishes.", "barrier_meV_per_formula_unit": {"r²SCAN+rVV10": 38.0, "r²SCAN": 34.4, "PBEsol": 35.6, "LDA": 35.5, "HSE06": 34.6}, "polarisation_uC_per_cm2": {"r²SCAN+rVV10": 51.6, "r²SCAN": 49.0, "PBEsol": 51.9, "LDA": 54.2}, "steepest_slope_as_a_field_there_and_back_MV_per_cm": {"r²SCAN+rVV10": [8.6, 9.1], "r²SCAN": [7.9, 8.2], "PBEsol": [8.5, 9.0], "LDA": [10.1, 9.6]}, "reversed_state's_energy_meV_per_formula_unit": {"r²SCAN+rVV10": 2.5, "r²SCAN": 3.2, "PBEsol": 1.9, "LDA": 1.4}, "antipolar_shift_near_halfway_A": {"r²SCAN+rVV10": 0.05, "r²SCAN": 0.05, "PBEsol": 0.04, "LDA": 0.03}, "r²SCAN+rVV10": {"anions'_mean_travel_against_the_cations_A": 0.562, "effective_charge_of_an_anion_over_that_travel_e": -1.96, "images": {"charge_switched_uC_per_cm2": [0.0, -1.1, 0.4, 2.3, 6.0, 10.7, 16.7, 25.7, 32.2, 40.8, 58.7, 71.9, 77.6, 84.9, 91.4, 97.4, 103.3], "energy_meV_per_formula_unit": [0.0, 0.2, 0.1, 0.8, 4.4, 11.8, 22.8, 34.0, 36.1, 33.9, 34.3, 37.8, 36.7, 29.6, 18.0, 7.1, 2.5], "largest_force_left_eV_per_A": 0.07}}, "top": {"r²SCAN+rVV10": {"a_b_c_A": [5.271, 5.111, 5.101], "volume_per_cation_site_A3": 34.36, "by_element": {"La": {"coordination": 7.5, "bond_A": 2.402, "bader_charge_e": 2.15}, "Hf": {"coordination": 6.2, "bond_A": 2.12, "bader_charge_e": 2.73}, "Zr": {"coordination": 6.4, "bond_A": 2.142, "bader_charge_e": 2.69}, "W": {"coordination": 5.3, "bond_A": 1.923, "bader_charge_e": 3.13}, "O": {"coordination": 3.1, "bond_A": 2.128, "bader_charge_e": -1.34}}, "mean_anion_shifts_from_fluorite_A": {"tetragonal_along_a": 0.302, "polar_along_c": -0.107, "antipolar_along_c": 0.098}}, "gap_eV": {"r²SCAN+rVV10": 3.13, "HSE06": 4.21}}}, "across the cation planes": {"motion": "The threefold oxygens go on through a plane of cations, by the Pbcm structure. That moves charge the opposite way to the other two routes.", "barrier_meV_per_formula_unit": {"r²SCAN+rVV10": 139.1, "r²SCAN": 151.9, "PBEsol": 140.9, "LDA": 137.8, "HSE06": 170.2}, "polarisation_uC_per_cm2": {"r²SCAN+rVV10": 67.6, "r²SCAN": 69.5, "PBEsol": 67.8, "LDA": 67.4}, "steepest_slope_as_a_field_there_and_back_MV_per_cm": {"r²SCAN+rVV10": [15.6, 15.5], "r²SCAN": [16.4, 16.3], "PBEsol": [16.3, 16.2], "LDA": [16.7, 16.3]}, "reversed_state's_energy_meV_per_formula_unit": {"r²SCAN+rVV10": 3.8, "r²SCAN": 4.6, "PBEsol": 3.5, "LDA": 2.8}, "r²SCAN+rVV10": {"anions'_mean_travel_against_the_cations_A": 0.712, "effective_charge_of_an_anion_over_that_travel_e": -2.03, "images": {"charge_switched_uC_per_cm2": [0.0, 7.8, 18.2, 31.9, 48.4, 66.9, 85.4, 101.7, 115.7, 126.9, 135.2], "energy_meV_per_formula_unit": [0.0, 7.8, 35.0, 80.4, 122.7, 139.0, 125.0, 87.4, 42.3, 12.5, 3.8], "largest_force_left_eV_per_A": 0.08}}, "top": {"r²SCAN+rVV10": {"a_b_c_A": [5.296, 5.011, 5.044], "volume_per_cation_site_A3": 33.47, "by_element": {"La": {"coordination": 6.9, "bond_A": 2.397, "bader_charge_e": 2.13}, "Hf": {"coordination": 6.2, "bond_A": 2.122, "bader_charge_e": 2.71}, "Zr": {"coordination": 6.2, "bond_A": 2.132, "bader_charge_e": 2.67}, "W": {"coordination": 5.6, "bond_A": 1.924, "bader_charge_e": 3.11}, "O": {"coordination": 3.0, "bond_A": 2.114, "bader_charge_e": -1.33}}, "mean_anion_shifts_from_fluorite_A": {"tetragonal_along_a": 0.366, "polar_along_c": 0.622, "antipolar_along_c": 0.622}}, "gap_eV": {"r²SCAN+rVV10": 2.86, "HSE06": 3.87}}}}, "easiest_uniform_route": {"r²SCAN+rVV10": "by the tetragonal structure or with the layers changing roles (within 2 meV)", "r²SCAN": "by the tetragonal structure or with the layers changing roles (within 2 meV)", "LDA": "with the layers changing roles", "HSE06": "by the tetragonal structure"}, "lowest_free_path_found": {"search": "PET-MAD relaxed 14 paths, towards 3 reversed states. The one that was kept, by its r²SCAN+rVV10 top, began as the route by the tetragonal structure, taken as a moving front. It has 4 high summits in PET-MAD, of which r²SCAN+rVV10 refined 1.", "barrier_meV_per_formula_unit": {"r²SCAN+rVV10": 23.5, "PBEsol": 22.5, "LDA": 24.5, "HSE06": 16.8}, "r²SCAN+rVV10": {"barrier_eV_per_cell": 0.75, "barrier_over_the_lowest_uniform_one": 0.65, "rows_of_oxygen_at_the_top": {"under a fifth of the way": 4, "on their way": 4, "over four fifths of the way": 0}}, "top": {"r²SCAN+rVV10": {"a_b_c_A": [5.287, 5.112, 5.112], "volume_per_cation_site_A3": 34.54, "by_element": {"La": {"coordination": 7.3, "bond_A": 2.406, "bader_charge_e": 2.16}, "Hf": {"coordination": 6.2, "bond_A": 2.117, "bader_charge_e": 2.73}, "Zr": {"coordination": 6.5, "bond_A": 2.145, "bader_charge_e": 2.69}, "W": {"coordination": 5.3, "bond_A": 1.893, "bader_charge_e": 3.14}, "O": {"coordination": 3.1, "bond_A": 2.125, "bader_charge_e": -1.34}}, "mean_anion_shifts_from_fluorite_A": {"tetragonal_along_a": 0.327, "polar_along_c": 0.152, "antipolar_along_c": 0.136}}, "gap_eV": {"r²SCAN+rVV10": 3.46, "HSE06": 4.54}}}, "changes": {"from": "Hf0.5Zr0.5O2, stress-free", "the barrier to uniform reversal by the tetragonal structure, in meV per formula unit": {"r²SCAN+rVV10": -26.1, "r²SCAN": -27.9, "PBEsol": -23.9, "LDA": -6.0, "HSE06": -27.5, "methods_agree_on_the_sign": "yes"}, "the barrier to uniform reversal with the layers changing roles, in meV per formula unit": "Not compared, as the two cases' bands pass by different structures halfway.", "the barrier to uniform reversal across the cation planes, in meV per formula unit": {"r²SCAN+rVV10": -9.1, "r²SCAN": -9.9, "PBEsol": -11.5, "LDA": -10.5, "HSE06": -11.3, "methods_agree_on_the_sign": "yes"}, "the barrier on the lowest free path found, in meV per formula unit": {"r²SCAN+rVV10": -33.3, "PBEsol": -33.8, "LDA": -31.4, "methods_agree_on_the_sign": "yes among these, but there is no value in r²SCAN", "note": "The two paths lead to different reversed states, by different routes, which the methods can rank differently."}, "the polarisation that reverses by the tetragonal structure, in μC/cm²": {"r²SCAN+rVV10": -2.8, "r²SCAN": -3.9, "PBEsol": -3.2, "LDA": -3.0, "methods_agree_on_the_sign": "yes"}, "the polarisation that reverses across the cation planes, in μC/cm²": {"r²SCAN+rVV10": 0.3, "r²SCAN": 1.0, "PBEsol": 0.8, "LDA": 0.7, "methods_agree_on_the_sign": "too close to tell"}}, "r²SCAN+rVV10_structure_at_the_top_by_the_tetragonal_structure": {"cell_A": [[10.53, 0.0, 0.0], [0.0, 10.221, 0.0], [0.0, 0.0, 10.229]], "fractional_positions": {"La": "0.0000 0.9928 0.0227; 0.5020 0.5004 0.5181", "Hf": "0.9916 0.0063 0.5235; 0.0044 0.2507 0.7760; 0.9894 0.5106 0.5329; 0.0091 0.7488 0.2825; 0.2380 0.2377 0.5360; 0.2289 0.7501 0.5343; 0.5202 0.2419 0.2683; 0.5020 0.2519 0.7753; 0.5064 0.5052 0.0167; 0.5116 0.7586 0.2688; 0.7529 0.0081 0.7714; 0.7420 0.2513 0.0225; 0.7471 0.2476 0.5294; 0.7387 0.7576 0.0085", "Zr": "0.9962 0.2472 0.2727; 0.9976 0.4922 0.0259; 0.0078 0.7393 0.7849; 0.2639 0.0059 0.2793; 0.2577 0.0046 0.7795; 0.2456 0.2482 0.0254; 0.2551 0.4991 0.7780; 0.2584 0.7495 0.0246; 0.4981 0.0055 0.0201; 0.4944 0.0059 0.5250; 0.4952 0.7500 0.7677; 0.7585 0.0020 0.2741; 0.7657 0.5114 0.2724; 0.7557 0.5065 0.7755; 0.7428 0.7541 0.5249", "W": "0.2720 0.4958 0.2746", "O": "0.1550 0.1172 0.1554; 0.1009 0.1404 0.4069; 0.1434 0.1052 0.6453; 0.1184 0.1362 0.8894; 0.0898 0.3505 0.1324; 0.1803 0.3897 0.3819; 0.0899 0.3570 0.6288; 0.1520 0.3768 0.8920; 0.1743 0.5951 0.1644; 0.0986 0.6352 0.4170; 0.1374 0.6102 0.6595; 0.1070 0.6256 0.9173; 0.1118 0.8313 0.1386; 0.1615 0.8797 0.3907; 0.0777 0.8510 0.6266; 0.1551 0.8650 0.8786; 0.4005 0.1422 0.1486; 0.3550 0.1367 0.4057; 0.3937 0.1329 0.6539; 0.3581 0.1215 0.9058; 0.3322 0.4075 0.1240; 0.4146 0.3896 0.3430; 0.3394 0.3744 0.6441; 0.4058 0.3747 0.8931; 0.4164 0.6437 0.1336; 0.3415 0.6302 0.3750; 0.3771 0.6472 0.6420; 0.3571 0.6205 0.8936; 0.3493 0.8959 0.1323; 0.4142 0.8867 0.3798; 0.3329 0.8949 0.6285; 0.3980 0.8740 0.8892; 0.6463 0.1149 0.1391; 0.6060 0.1156 0.3916; 0.6453 0.1106 0.6373; 0.6038 0.1300 0.8910; 0.5881 0.3586 0.1251; 0.6707 0.3606 0.3787; 0.6070 0.3519 0.6460; 0.6549 0.3807 0.8917; 0.6665 0.6100 0.1260; 0.6155 0.6293 0.3737; 0.6493 0.6264 0.6491; 0.6019 0.6308 0.8889; 0.5964 0.8654 0.1311; 0.6600 0.8697 0.3845; 0.5833 0.8635 0.6323; 0.6426 0.8844 0.8870; 0.8840 0.1340 0.1593; 0.8525 0.1285 0.4063; 0.8973 0.1393 0.6503; 0.8494 0.1352 0.8931; 0.8413 0.3812 0.1318; 0.9232 0.3926 0.3827; 0.8426 0.3945 0.6284; 0.9055 0.3832 0.8805; 0.9241 0.6102 0.1696; 0.8559 0.6338 0.4092; 0.8927 0.6374 0.6567; 0.8553 0.6234 0.9108; 0.8405 0.8641 0.1371; 0.9163 0.8954 0.3708; 0.8303 0.9068 0.6112; 0.8831 0.8703 0.8617"}}, "notes_on_the_results": {"doubts": ["In r²SCAN no saddle was found near the free path's top, so it has no value there."]}, "run_times": ["tighter r²SCAN+rVV10 relaxations of the phases in our DFT code, 13 runs (96 atoms): 61 to 93 s each on 8 vCPUs (AMD EPYC 9755).", "one route's r²SCAN+rVV10 relaxations and elastic bands in our DFT code, with starts and steps from PET-MAD, 4 runs (96 atoms): 782 to 2,791 s each on 8 vCPUs (AMD EPYC 9755).", "a search for paths with PET-MAD, and its r²SCAN+rVV10 saddles in our DFT code, 2 runs (96 atoms): 1,197 to 1,483 s each on 16 vCPUs (Intel Xeon 6975P-C).", "r²SCAN+rVV10 single points in our DFT code, with a search for lower electronic states and Bader charges (96 atoms): 2,010 s on 8 vCPUs (AMD EPYC 9755).", "the phases, bands and saddle relaxed again in r²SCAN, in our DFT code, with steps from PET-MAD (96 atoms): 2,686 s on 8 vCPUs (AMD EPYC 9755).", "tighter r²SCAN relaxations of the phases in our DFT code (96 atoms): 268 s on 8 vCPUs (AMD EPYC 9755).", "r²SCAN single points in our DFT code, with a search for lower electronic states (96 atoms): 757 s on 8 vCPUs (AMD EPYC 9755).", "the phases, bands and saddle relaxed again in PBEsol, in our DFT code, with steps from PET-MAD (96 atoms): 1,417 s on 8 vCPUs (AMD EPYC 9755).", "tighter PBEsol relaxations of the phases in our DFT code (96 atoms): 202 s on 8 vCPUs (AMD EPYC 9755).", "PBEsol single points in our DFT code, with a search for lower electronic states (96 atoms): 217 s on 8 vCPUs (AMD EPYC 9755).", "the phases, bands and saddle relaxed again in LDA, in our DFT code, with steps from PET-MAD (96 atoms): 2,571 s on 8 vCPUs (AMD EPYC 9755).", "tighter LDA relaxations of the phases in our DFT code (96 atoms): 226 s on 8 vCPUs (AMD EPYC 9755).", "LDA single points in our DFT code, with a search for lower electronic states (96 atoms): 199 s on 8 vCPUs (AMD EPYC 9755).", "HSE06 single points in our DFT code, with a search for lower electronic states (96 atoms): 70 s on one H100.", "r²SCAN+rVV10 single points in our DFT code, with a search for lower electronic states and Berry phases (96 atoms): 3,197 s on 8 vCPUs (AMD EPYC 9755).", "r²SCAN single points in our DFT code, with a search for lower electronic states and Berry phases (96 atoms): 2,986 s on 8 vCPUs (AMD EPYC 9755).", "PBEsol single points in our DFT code, with a search for lower electronic states and Berry phases (96 atoms): 680 s on 8 vCPUs (AMD EPYC 9755).", "LDA single points in our DFT code, with a search for lower electronic states and Berry phases (96 atoms): 589 s on 8 vCPUs (AMD EPYC 9755).", "r²SCAN+rVV10 single points in our DFT code, with a search for lower electronic states, 2 runs (96 atoms): 250 to 290 s each on 8 vCPUs (AMD EPYC 9755)."]}